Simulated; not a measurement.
{"formula": "Ti2TaNb2B6", "space_group": "Cmmm", "property": "optical response and colour of a metal", "method": {"name": "r²SCAN", "program": "dft", "known_error": "In our tests on 21 metals, its reflectance near 633 nm missed the measured one by 4 percentage points in the median, but by 19 to 28 in copper, TiN and AuAl₂, and in an earlier test by 38 in VN."}, "notes": ["The spectrum is that of independent particles, without local fields or spin–orbit coupling. The free electrons' damping isn't calculated, but taken as 0.1 eV. The transitions between bands are smeared by 0.1 eV, and their lifetimes, which would smooth peaks and dips, are left out.", "A reflectance is a flat surface's at normal incidence, and the colour is that of its mirror reflection in daylight. They and ε are means over polarisations. The film is free-standing and has that mean ε, and the sunlight is AM1.5G. The sphere is far smaller than the wavelength, and a value for a range is a mean over photon energy.", "The lowest plasmon is taken as the first energy at which ε₁ rises through zero with an ε₂ under 2, or under 5 if that zero is sharp. The strongest peak of energy loss can lie far higher. Over 8 eV ε₁ often grazes zero, so the plasmon can be many eV wide, and another zero could have counted. Its energy hasn't been tested against measurement."], "structure": {"cell": {"a": 3.097, "b": 22.581, "c": 3.279}, "sites": [["Ti", "4i", 0, 0.3866, 0], ["Ta", "2a", 0, 0, 0], ["Nb", "4j", 0, 0.1931, 0.5], ["B", "4i", 0, 0.2721, 0], ["B", "4j", 0, 0.0817, 0.5], ["B", "4j", 0, 0.4598, 0.5]], "relaxed_in": "r²SCAN", "starting_structure": "a calculated one from the Open Quantum Materials Database"}, "values": {"unscreened_plasma_energy_of_free_electrons_eV": 3.67, "least_unscreened_plasma_energy_over_polarisations_eV": 3.01, "polarisation_of_plasmon_and_onset": "along a", "lowest_plasmon_eV": 22.16, "interband_onset_eV": null, "reflectance_percent": {"450 nm": 45, "550 nm": 48, "633 nm": 50, "650 nm": 51}, "permittivity_at_633_nm": {"ε1": 3.2, "ε2": 19}, "interband_ε2": {"0.5 eV": 52, "0.75 eV": 47, "1 eV": 37, "1.25 eV": 30, "1.5 eV": 26, "2 eV": 19, "3 eV": 16, "5 eV": 12}, "colour_CIELAB": {"L*": 75, "a*": 1, "b*": 3, "C*": 3}, "sunlight_absorbed_by_an_opaque_piece_percent": 45, "daylight_through_a_10_nm_film_percent": 26, "width_of_hyperbolic_range_eV": 0.0, "absorption_of_a_small_sphere_in_water_um2_per_um3": {"400 to 700 nm": 13, "700 to 1350 nm": 5.1}, "mean_interband_ε2_from_800_to_2500_nm": 38}, "ground_state": {"method": "r²SCAN", "program": "dft", "energy_above_hull_meV_per_atom": 26, "magnetic_order": "none"}, "notes_on_the_results": {"notes": ["The free electrons' plasma energy is 3.67 eV (4.5 along a, 3.0 along b and 3.4 along c). The plasmon is given for light polarised along a, where the crystal conducts best. That polarisation's ε₁ first rises through zero at 1.60 eV, but with an ε₂ of 18 that is too damped to count as a plasmon. The lowest zero that is sharp, or has little loss, is the plasmon at 22.16 eV.", "For light polarised along a, the ε₂ of the transitions between bands is already over 1 at 0.3 eV, the lowest energy that is looked at, so no onset is given. A clear window, in which it stays under 1 just above the plasmon, is looked for only where the plasmon lies under 5 eV.", "At 633 nm, by axis, ε is 5.5 + 19i along a, −0.25 + 19i along b and 4.4 + 19i along c. Depending on the polarisation, it reflects 49% along a, 53% along b and 49% along c, a contrast of 4 points.", "The absorption of a small sphere of it in water has no strong, clear peak between 0.5 and 5 eV, but rises to 42 μm² per μm³ by 5 eV. The sphere's plasmon needs ε₁ near −3.5 and a small ε₂.", "From 5.51 eV to 7.20 eV, ε₁ is negative for one polarisation and positive for another, and that is the widest of several such stretches. But to count as hyperbolic it has to be larger in size than ε₂ in both, and no such range is 0.05 eV wide. Within that stretch it comes nearest at 6.18 eV, where ε is −0.38 + 8.6i along a, 1.0 + 8.7i along b and −1.0 + 8.7i along c."]}, "run_times": {"this_property": ["r²SCAN single point with independent-particle optics (11 atoms, 630 k-points, 315-point k-mesh for the optics, 106 bands, k·p interpolation between the k-points): 85 s on 4 vCPUs (AMD EPYC)."]}}